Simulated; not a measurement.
{"formula": "C25H35NO4", "space_group": "P1", "property": "electric field gradients and quadrupole couplings", "method": {"name": "r²SCAN+rVV10", "program": "dft", "known_error": "In our tests on 74 crystals, 83 quadrupole couplings of various elements lay typically 10% from the measured ones, and within 25% four times in five, though small ones can be far off."}, "notes": ["The gradients are for atoms at rest. Vzz is the tensor's principal value of largest size. A coupling is the size of eQVzz/h, for the isotope's tabulated quadrupole moment Q (Stone, IAEA, INDC(NDS)-0833, 2021). A site's number counts its element's sites in the structure's order.", "Our tests had no ²H, and no ¹⁴N in a molecule. Where water or a CH₃, NH₃ or NH₄ group turns, a measured coupling is an average, and can be far smaller.", "The remaining notes are on the crystal's structure and ground state.", "In a crystal of molecules, the gap in r²SCAN+rVV10 was typically 35 to 45% narrower than by G₀W₀ in our tests."], "caution": "Some of these results are doubtful; see the notes after them.", "values": {"sites": {"C1": {"Vzz_1e21_V_per_m2": 3.22, "asymmetry": 0.34}, "C2": {"Vzz_1e21_V_per_m2": 2.46, "asymmetry": 0.57}, "C3": {"Vzz_1e21_V_per_m2": 2.84, "asymmetry": 0.2}, "C4": {"Vzz_1e21_V_per_m2": 0.3, "asymmetry": 0.73}, "C5": {"Vzz_1e21_V_per_m2": 3.08, "asymmetry": 0.07}, "C6": {"Vzz_1e21_V_per_m2": 2.92, "asymmetry": 0.13}, "C7": {"Vzz_1e21_V_per_m2": -0.33, "asymmetry": 0.9}, "C8": {"Vzz_1e21_V_per_m2": -3.28, "asymmetry": 0.78}, "C9": {"Vzz_1e21_V_per_m2": 4.6, "asymmetry": 0.06}, "C10": {"Vzz_1e21_V_per_m2": -3.82, "asymmetry": 0.46}, "C11": {"Vzz_1e21_V_per_m2": -0.48, "asymmetry": 0.41}, "C12": {"Vzz_1e21_V_per_m2": -2.61, "asymmetry": 0.98}, "C13": {"Vzz_1e21_V_per_m2": -0.48, "asymmetry": 0.94}, "C14": {"Vzz_1e21_V_per_m2": 3.46, "asymmetry": 0.12}, "C15": {"Vzz_1e21_V_per_m2": -0.33, "asymmetry": 0.77}, "C16": {"Vzz_1e21_V_per_m2": 0.33, "asymmetry": 0.39}, "C17": {"Vzz_1e21_V_per_m2": 0.77, "asymmetry": 0.78}, "C18": {"Vzz_1e21_V_per_m2": 0.35, "asymmetry": 0.35}, "C19": {"Vzz_1e21_V_per_m2": 3.27, "asymmetry": 0.1}, "C20": {"Vzz_1e21_V_per_m2": -0.98, "asymmetry": 0.88}, "C21": {"Vzz_1e21_V_per_m2": 0.27, "asymmetry": 0.22}, "C22": {"Vzz_1e21_V_per_m2": -0.73, "asymmetry": 0.06}, "C23": {"Vzz_1e21_V_per_m2": 3.06, "asymmetry": 0.04}, "C24": {"Vzz_1e21_V_per_m2": 2.72, "asymmetry": 0.26}, "C25": {"Vzz_1e21_V_per_m2": 0.36, "asymmetry": 0.76}, "H1": {"Vzz_1e21_V_per_m2": 2.87, "asymmetry": 0.06, "isotope": "2H", "quadrupole_coupling_size_MHz": 0.198, "highest_NQR_line_MHz": 0.152}, "H2": {"Vzz_1e21_V_per_m2": 2.76, "asymmetry": 0.02, "isotope": "2H", "quadrupole_coupling_size_MHz": 0.191, "highest_NQR_line_MHz": 0.144}, "H3": {"Vzz_1e21_V_per_m2": 2.6, "asymmetry": 0.06, "isotope": "2H", "quadrupole_coupling_size_MHz": 0.18, "highest_NQR_line_MHz": 0.137}, "H4": {"Vzz_1e21_V_per_m2": 2.83, "asymmetry": 0.03, "isotope": "2H", "quadrupole_coupling_size_MHz": 0.195, "highest_NQR_line_MHz": 0.148}, "H5": {"Vzz_1e21_V_per_m2": 2.71, "asymmetry": 0.02, "isotope": "2H", "quadrupole_coupling_size_MHz": 0.187, "highest_NQR_line_MHz": 0.141}, "H6": {"Vzz_1e21_V_per_m2": 2.84, "asymmetry": 0.08, "isotope": "2H", "quadrupole_coupling_size_MHz": 0.196, "highest_NQR_line_MHz": 0.151}, "H7": {"Vzz_1e21_V_per_m2": 2.92, "asymmetry": 0.06, "isotope": "2H", "quadrupole_coupling_size_MHz": 0.202, "highest_NQR_line_MHz": 0.154}, "H8": {"Vzz_1e21_V_per_m2": 2.68, "asymmetry": 0.03, "isotope": "2H", "quadrupole_coupling_size_MHz": 0.185, "highest_NQR_line_MHz": 0.14}, "H9": {"Vzz_1e21_V_per_m2": 2.63, "asymmetry": 0.09, "isotope": "2H", "quadrupole_coupling_size_MHz": 0.182, "highest_NQR_line_MHz": 0.14}, "H10": {"Vzz_1e21_V_per_m2": 2.72, "asymmetry": 0.02, "isotope": "2H", "quadrupole_coupling_size_MHz": 0.188, "highest_NQR_line_MHz": 0.142}, "H11": {"Vzz_1e21_V_per_m2": 2.56, "asymmetry": 0.05, "isotope": "2H", "quadrupole_coupling_size_MHz": 0.177, "highest_NQR_line_MHz": 0.135}, "H12": {"Vzz_1e21_V_per_m2": 2.72, "asymmetry": 0.04, "isotope": "2H", "quadrupole_coupling_size_MHz": 0.188, "highest_NQR_line_MHz": 0.143}, "H13": {"Vzz_1e21_V_per_m2": 2.73, "asymmetry": 0.03, "isotope": "2H", "quadrupole_coupling_size_MHz": 0.189, "highest_NQR_line_MHz": 0.143}, "H14": {"Vzz_1e21_V_per_m2": 2.71, "asymmetry": 0.03, "isotope": "2H", "quadrupole_coupling_size_MHz": 0.187, "highest_NQR_line_MHz": 0.142}, "H15": {"Vzz_1e21_V_per_m2": 2.63, "asymmetry": 0.02, "isotope": "2H", "quadrupole_coupling_size_MHz": 0.182, "highest_NQR_line_MHz": 0.137}, "H16": {"Vzz_1e21_V_per_m2": 3.03, "asymmetry": 0.1, "isotope": "2H", "quadrupole_coupling_size_MHz": 0.209, "highest_NQR_line_MHz": 0.162}, "H17": {"Vzz_1e21_V_per_m2": 2.75, "asymmetry": 0.03, "isotope": "2H", "quadrupole_coupling_size_MHz": 0.19, "highest_NQR_line_MHz": 0.144}, "H18": {"Vzz_1e21_V_per_m2": 2.77, "asymmetry": 0.01, "isotope": "2H", "quadrupole_coupling_size_MHz": 0.192, "highest_NQR_line_MHz": 0.144}, "H19": {"Vzz_1e21_V_per_m2": 2.8, "asymmetry": 0.03, "isotope": "2H", "quadrupole_coupling_size_MHz": 0.194, "highest_NQR_line_MHz": 0.147}, "H20": {"Vzz_1e21_V_per_m2": 2.85, "asymmetry": 0.02, "isotope": "2H", "quadrupole_coupling_size_MHz": 0.197, "highest_NQR_line_MHz": 0.149}, "H21": {"Vzz_1e21_V_per_m2": 2.77, "asymmetry": 0.01, "isotope": "2H", "quadrupole_coupling_size_MHz": 0.192, "highest_NQR_line_MHz": 0.144}, "H22": {"Vzz_1e21_V_per_m2": 2.7, "asymmetry": 0.05, "isotope": "2H", "quadrupole_coupling_size_MHz": 0.187, "highest_NQR_line_MHz": 0.142}, "H23": {"Vzz_1e21_V_per_m2": 2.8, "asymmetry": 0.02, "isotope": "2H", "quadrupole_coupling_size_MHz": 0.194, "highest_NQR_line_MHz": 0.146}, "H24": {"Vzz_1e21_V_per_m2": 2.75, "asymmetry": 0.02, "isotope": "2H", "quadrupole_coupling_size_MHz": 0.19, "highest_NQR_line_MHz": 0.144}, "H25": {"Vzz_1e21_V_per_m2": 2.8, "asymmetry": 0.01, "isotope": "2H", "quadrupole_coupling_size_MHz": 0.193, "highest_NQR_line_MHz": 0.145}, "H26": {"Vzz_1e21_V_per_m2": 2.65, "asymmetry": 0.05, "isotope": "2H", "quadrupole_coupling_size_MHz": 0.183, "highest_NQR_line_MHz": 0.14}, "H27": {"Vzz_1e21_V_per_m2": 2.8, "asymmetry": 0.02, "isotope": "2H", "quadrupole_coupling_size_MHz": 0.193, "highest_NQR_line_MHz": 0.146}, "H28": {"Vzz_1e21_V_per_m2": 2.89, "asymmetry": 0.06, "isotope": "2H", "quadrupole_coupling_size_MHz": 0.2, "highest_NQR_line_MHz": 0.153}, "H29": {"Vzz_1e21_V_per_m2": 2.93, "asymmetry": 0.05, "isotope": "2H", "quadrupole_coupling_size_MHz": 0.203, "highest_NQR_line_MHz": 0.155}, "H30": {"Vzz_1e21_V_per_m2": 2.7, "asymmetry": 0.01, "isotope": "2H", "quadrupole_coupling_size_MHz": 0.186, "highest_NQR_line_MHz": 0.14}, "H31": {"Vzz_1e21_V_per_m2": 4.15, "asymmetry": 0.14, "isotope": "2H", "quadrupole_coupling_size_MHz": 0.287, "highest_NQR_line_MHz": 0.225}, "H32": {"Vzz_1e21_V_per_m2": 2.81, "asymmetry": 0.03, "isotope": "2H", "quadrupole_coupling_size_MHz": 0.194, "highest_NQR_line_MHz": 0.147}, "H33": {"Vzz_1e21_V_per_m2": 2.68, "asymmetry": 0.01, "isotope": "2H", "quadrupole_coupling_size_MHz": 0.185, "highest_NQR_line_MHz": 0.14}, "H34": {"Vzz_1e21_V_per_m2": 2.8, "asymmetry": 0.02, "isotope": "2H", "quadrupole_coupling_size_MHz": 0.194, "highest_NQR_line_MHz": 0.146}, "H35": {"Vzz_1e21_V_per_m2": 2.69, "asymmetry": 0.02, "isotope": "2H", "quadrupole_coupling_size_MHz": 0.186, "highest_NQR_line_MHz": 0.14}, "O1": {"Vzz_1e21_V_per_m2": 15.3, "asymmetry": 0.75, "isotope": "17O", "quadrupole_coupling_size_MHz": 9.48, "highest_NQR_line_MHz": 2.61}, "O2": {"Vzz_1e21_V_per_m2": 18.0, "asymmetry": 0.98, "isotope": "17O", "quadrupole_coupling_size_MHz": 11.1, "highest_NQR_line_MHz": 2.95}, "O3": {"Vzz_1e21_V_per_m2": -13.3, "asymmetry": 0.23, "isotope": "17O", "quadrupole_coupling_size_MHz": 8.25, "highest_NQR_line_MHz": 2.45}, "O4": {"Vzz_1e21_V_per_m2": -17.9, "asymmetry": 0.84, "isotope": "17O", "quadrupole_coupling_size_MHz": 11.1, "highest_NQR_line_MHz": 3.01}, "N": {"Vzz_1e21_V_per_m2": -8.57, "asymmetry": 0.05, "Vzz_axis": "at 89° to its shortest bond (to C)", "isotope": "14N", "quadrupole_coupling_size_MHz": 4.24, "highest_NQR_line_MHz": 3.23}}}, "structure": {"cell": {"a": 7.763, "b": 7.785, "c": 9.89, "alpha": 91.95, "beta": 106.73, "gamma": 106.75}, "sites": [["C", "1a", 0, 0, 0], ["C", "1a", 0.0046, 0.0072, 0.1529], ["C", "1a", -0.0003, 0.026, 0.4339], ["C", "1a", 0.0232, 0.6363, 0.6418], ["C", "1a", 0.1345, 0.1498, 0.2535], ["C", "1a", 0.1327, 0.1581, 0.3936], ["C", "1a", 0.1085, 0.5339, 0.5577], ["C", "1a", 0.1301, 0.8963, 0.97], ["C", "1a", 0.1815, 0.7697, 0.7616], ["C", "1a", 0.2318, 0.6903, 0.1081], ["C", "1a", 0.2549, 0.6601, 0.502], ["C", "1a", 0.3378, 0.9775, 0.0577], ["C", "1a", 0.3376, 0.891, 0.7116], ["C", "1a", 0.3851, 0.2793, 0.9653], ["C", "1a", 0.3908, 0.8498, 0.1369], ["C", "1a", 0.4164, 0.7857, 0.6241], ["C", "1a", 0.5737, 0.4122, 0.9672], ["C", "1a", 0.5614, 0.9145, 0.5685], ["C", "1a", 0.6448, 0.2091, 0.1341], ["C", "1a", 0.7044, 0.4085, 0.1156], ["C", "1a", 0.6871, 0.4219, 0.5716], ["C", "1a", 0.8693, 0.509, 0.6943], ["C", "1a", 0.876, 0.8718, 0.1945], ["C", "1a", 0.8731, 0.8817, 0.334], ["C", "1a", 0.9355, 0.3643, 0.7752], ["H", "1a", -0.0046, 0.0348, 0.5425], ["H", "1a", -0.0041, 0.4412, 0.4698], ["H", "1a", 0.051, 0.1381, 0.9754], ["H", "1a", 0.066, 0.4232, 0.863], ["H", "1a", 0.1766, 0.4495, 0.6272], ["H", "1a", 0.2328, 0.2582, 0.2221], ["H", "1a", 0.2336, 0.2701, 0.4706], ["H", "1a", 0.1885, 0.7421, 0.4287], ["H", "1a", 0.2429, 0.6953, 0.8443], ["H", "1a", 0.2796, 0.9837, 0.6455], ["H", "1a", 0.3106, 0.3477, 1.0161], ["H", "1a", 0.2925, 0.2151, 0.8592], ["H", "1a", 0.3096, 0.5826, 0.4397], ["H", "1a", 0.4522, 0.9728, 0.8041], ["H", "1a", 0.4859, 0.7018, 0.6939], ["H", "1a", 0.5282, 0.861, 0.209], ["H", "1a", 0.4922, -0.0117, 0.4892], ["H", "1a", 0.5626, 0.5463, 0.9473], ["H", "1a", 0.5762, 0.3399, 0.6113], ["H", "1a", 0.6304, 0.8406, 0.5167], ["H", "1a", 0.6243, 0.3637, 0.8856], ["H", "1a", 0.6656, 0.184, 0.245], ["H", "1a", 0.634, 0.5238, 0.515], ["H", "1a", 0.6748, 0.4865, 0.1955], ["H", "1a", 0.6703, 1.0145, 0.6533], ["H", "1a", 0.7191, 0.1344, 0.0888], ["H", "1a", 0.7075, 0.332, 0.4944], ["H", "1a", 0.7709, 0.7759, 0.3646], ["H", "1a", 0.7755, 0.7625, 0.1153], ["H", "1a", 0.8545, 0.4616, 0.1261], ["H", "1a", 0.8216, 0.8866, 0.8176], ["H", "1a", 0.8295, 0.2875, 0.8213], ["H", "1a", 0.8365, 0.5927, 0.7686], ["H", "1a", 0.9583, 0.2673, 0.7049], ["H", "1a", 0.9552, 0.7188, 0.5703], ["O", "1a", 0.0762, 0.7196, 0.0105], ["O", "1a", 0.0973, 0.8849, 0.8227], ["O", "1a", 0.2142, 0.5436, 0.1507], ["O", "1a", 0.8122, 0.9139, 0.9109], ["N", "1a", 0.4425, 0.1437, 0.0526]], "relaxed_in": "r²SCAN+rVV10", "starting_structure": "a measured one from the Crystallography Open Database"}, "ground_state": {"method": "r²SCAN+rVV10", "program": "dft", "energy_above_hull_meV_per_atom": 133, "magnetic_order": "none"}, "notes_on_the_results": {"notes": ["By Löwdin's projections, N's p orbital along the axis of Vzz holds 1.56 electrons, and the two across it 1.17 each on average. These counts move charge from anions to cations, so they compare only between sites with like neighbours, and to about 0.03 electron. In our tests such counts followed large changes of a gradient, but not always those of about 10%.", "Where the asymmetry is near 1, Vzz's sign and axis say little.", "The remaining notes are on the crystal's structure and ground state.", "Its volume ends 8% smaller than in the measured structure from which it began. The calculation leaves out thermal and zero-point expansion."]}, "run_times": {"this_property": ["r²SCAN+rVV10 single point with electric field gradients (65 atoms, 80 k-points): 39 s on 16 vCPUs (AMD EPYC).", "r²SCAN+rVV10 single point (65 atoms, 80 k-points): 58 s on 16 vCPUs (AMD EPYC).", "Together these used 26 vCPU-minutes."]}}